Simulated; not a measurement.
{"formula": "ZnGeSb2", "space_group": "I-42d", "property": "surface energy and band edges", "of": {"face": "(0 0 1)", "termination": "half a plane of Sb, with ZnGe at 1.51 Å beneath it as cut"}, "method": {"name": "r²SCAN+rVV10 on a slab, with HSE06 for the band edges that are marked so", "program": "dft", "known_error": "In our tests on ten faces, ionisation energies were on average 0.4 eV off in HSE06 and 0.8 in r²SCAN, and up to 1.1 and 1.7 too low (MgO), and seven faces' affinities 0.3 and 0.4 eV off on average, and up to 0.9 and 1.2; the surface energy is untested."}, "notes": ["The cut leaves half of one plane on each side, and a face that ends in a whole plane can have very different values.", "The cut breaks 5.4 Ge–Sb (2.65 Å) and 5.4 Zn–Sb (2.62 Å) bonds per nm², for the two new faces together.", "The slab is bare and stoichiometric. A learned potential (PET-OMat) chose its cut and starting positions, from which r²SCAN+rVV10 relaxed it, with its middle held. A reconstruction may have been missed.", "The remaining notes are on the crystal's structure and ground state.", "With spin–orbit coupling a gap in r²SCAN+rVV10 is usually too narrow, so it needn't be nearer the real one than the gap without."], "caution": "Some of these results are doubtful; see the notes after them.", "values": {"surface_energy_J_per_m2": 0.77, "ionisation_energy_eV": 4.65, "electron_affinity_eV": 4.42, "ionisation_energy_hse06_eV": 4.8, "electron_affinity_hse06_eV": 4.19, "gap_at_face_eV": 0.23, "tensile_surface_stress_averaged_over_directions_N_per_m": 0.8, "outer_atoms_move_out_from_slab_middle_A": {"Sb": 0.15}}, "structure": {"cell": {"a": 6.089, "c": 12.104}, "sites": [["Zn", "4a", 0, 0, 0], ["Ge", "4b", 0, 0, 0.5], ["Sb", "8d", 0.2455, 0.25, 0.125]], "relaxed_in": "r²SCAN+rVV10", "starting_structure": "a calculated one, made by putting other elements into a structure from the Materials Project or the Crystallography Open Database and relaxing it with the learned potential PET-OMat", "slab": {"atoms": 64, "thickness_A": 24.2, "surface_cell": {"a": 6.09, "b": 12.18, "gamma": 90.0}}}, "ground_state": {"method": "r²SCAN+rVV10", "program": "dft", "energy_above_hull_meV_per_atom": 15, "magnetic_order": "none"}, "notes_on_the_results": {"notes": ["Relaxing forms new Sb–Sb bonds of 2.91 Å.", "It moves Ge atoms by up to 1.3 Å, so the values are of a face that has rearranged, and may no longer end as it was cut.", "The values leave out spin–orbit coupling, which takes the crystal's gap from 0.23 to 0.00 eV, and can move both band edges. If it inverts the bands, the real face may have states that cross the gap.", "Another cut of this face, which the learned potential puts about as low or lower, wasn't calculated to the end or failed a check.", "The remaining notes are on the crystal's structure and ground state.", "In r²SCAN+rVV10, a gap as narrow as this crystal's is often half the real one, or less."]}, "run_times": {"this_property": ["The learned potential PET-OMat, first guess at the structure, which DFT may not use (8 atoms): 10 s on 4 vCPUs (AMD EPYC).", "The learned potential PET-OMat, screening and relaxations of candidate slabs, 3 runs (at most 128 atoms): from 28 s (1 face) to 4.7 min (13 faces) on 16 vCPUs (AMD EPYC), summing to 6.8 min.", "r²SCAN+rVV10 single point, 26 runs: from 14 s (16 atoms, 96 k-points) to 5.1 min (32 atoms, 72 k-points, cell with vacuum) on 16 vCPUs, summing to 33 min.", "r²SCAN+rVV10 single point, 4 runs: from 15 s (8 atoms, 128 k-points) to 50 s (16 atoms, 105 k-points) on 4 vCPUs (AMD EPYC), summing to 2.2 min.", "r²SCAN+rVV10 relaxation in a fixed cell, 11 runs (cell with vacuum): from 27 s (24 atoms, 9 k-points, 6 steps) to 1.9 min (48 atoms, 8 k-points, 13 steps) on 16 vCPUs (AMD EPYC), summing to 13 min.", "HSE06 single point with band energies, 2 runs (8 atoms, 75 k-points): 26 s (bands at 4 k-points) and 29 s (bands at 3 k-points) on 16 vCPUs (AMD EPYC).", "r²SCAN+rVV10 single point with band energies (8 atoms, 75 k-points, bands at 1 k-point): 8 s on 4 vCPUs (AMD EPYC).", "r²SCAN+rVV10 single point with band energies, 4 runs (cell with vacuum): from 68 s (40 atoms, 16 k-points, bands at 20 k-points) to 2.9 min (64 atoms, 12 k-points, bands at 17 k-points) on 16 vCPUs (AMD EPYC), summing to 9.1 min.", "HSE06 single point, 5 runs (cell with vacuum): from 80 s (24 atoms, 9 k-points) to 4.5 min (48 atoms, 6 k-points) on 16 vCPUs (AMD EPYC), summing to 16 min.", "Together these used 21 vCPU-hours.", "These runs were for 6 cuts of its faces together."]}}